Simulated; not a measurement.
{"defect": "a vacancy of O", "place": "2.3 Å into the amorphous HfO₂ from interface 2, the lower (001) face of Ge under HfO₂", "stack": "HfO₂ on Ge(001)", "series": ["the O vacancy in a stack of HfO₂ on Ge(001), by its depth at interface 2, the lower (001) face of Ge under HfO₂"], "model": "The clean cell has 215 atoms and is 11.4 × 11.4 Å in the plane. It repeats 15 Å of Ge and 13 Å of amorphous HfO₂, with no vacuum. The cell is a periodic stack of 15 Å of Ge(001), at its own r²SCAN lattice in the plane, and 13 Å of amorphous HfO₂, of about 10.0 g/cm³. The channel's two faces have 24 Ge–O and 4 Ge–H bonds, and 2 Ge–Ge between their own atoms. The film has just enough oxygen to close every shell. The learned potentials NEP89 and PET-MAD melted the film and cooled it over about 160 ps, with restraints that kept the faces' chosen bonds, the layers and a small dipole, and kept it from crystallising. It was chosen from several such quenches for a clean gap and a weak field in the channel, in r²SCAN. r²SCAN made and undid 12 defects in it, to let it settle, and relaxed its atoms and its period. A real interface has many local structures, and this is only one model.", "method": "Plane-wave PAW DFT in our DFT code, with waves that fade out about a cutoff of 510 eV and end at 561, the one k-point (¼, ¼, ¼) and 0.01 eV of Gaussian smearing. The meta-GGA r²SCAN and the screened hybrid HSE06 each relaxed all the atoms, at a fixed lattice. The learned potential PET-MAD, which knows no charge, relaxed 34 starts near this site and proposed 5 forms. Rough neutral single points, and then the relaxed states' orbitals, suggested which charges could be stable with the Fermi level between about -1.6 and 2.5 eV on HSE06's scale below. No charge past ±4 was tried, nor past ±2 in a cell that differs from the clean one only by an O atom or an added H. r²SCAN relaxed the likeliest forms, and some that were built by rule, with the charge +2, +1 or 0. In each charge that it held, it also relaxed any new form among the lowest two that another learned potential found from those forms and 32 or more distortions. That search had two rounds, whose starts and forms are counted together, repeats included. The second had more and other distortions, and handed up to twice as many forms to r²SCAN. HSE06 relaxed the lowest of them and further starts, with the charge +2 or 0. Each charge's lowest state was then solved again, in every functional, with a free spin and a search for lower electronic states. A charge counts only if it stays at the defect. Its periodic images are removed by this study's own solution of Komsa and Pasquarello's model, with a Gaussian charge and a fitted dipole between layers of calculated permittivity, lined up at the far atoms. As a check, HSE06 relaxed each state again in a cell of twice the area, without that search. A layer's band edges are calculated apart, in the same functional on a k-mesh, and lined up by the potential at its inner atoms. They are the bulk material's, and lack a thin layer's confinement, though a monolayer's are those of the lone sheet. A crystal's have r²SCAN's shift from spin–orbit coupling, which nothing else has, and a glass's lie in the tails of its bands. No energy has vibrations or temperature.", "known_errors": "Against 10 measured levels of dangling bonds at Si and SiC under SiO₂, HSE06 was 0.58 eV off on average (28% of the gap). That failed our check, as it did no better between like cases than predicting no change. On Si its +1/0 levels were on average 0.31 eV too low (28%), and its 0/−1 levels 0.13 eV too high (12%). On SiC those of a C adatom over a second-layer C, which may not be the measured centre, were 2.01 eV too high (62%). Against 46 measured levels of main-group defects in bulk crystals, placed in the middle of such stacks' channels, HSE06 gave a value for 43, and was 0.13 eV off on average (7% of the gap). That missed our marks, but beat predicting no change between like cases. Against 24 measured levels of transition metals placed likewise, HSE06 was 0.18 eV off on average (13% of the gap). That passed our check. Against 9 measured levels in insulators, which are less surely assigned, HSE06 gave a value for 7, and was 0.54 eV off on average (8% of the insulator's calculated gap), mostly too low. That missed our marks, but beat predicting no change between like cases. Against 36 measured valence offsets at insulators, HSE06 was 0.73 eV off on average (36% of their size), mostly too low. That missed our marks, but beat predicting no change between like cases. HSE06's isotropic hyperfine couplings were a median of 22% from 9 measured ones. That missed our marks, but beat predicting no change between like cases. This stack's HSE06 barrier for holes from Ge into amorphous HfO₂, as a mean over its interfaces, is 0.86 eV (32%) under the median of 6 laboratories' measurements, which span 0.6 eV. This stack's HSE06 barrier for electrons from Ge into amorphous HfO₂, as a mean over its interfaces, is 1.05 eV (53%) over the median of 3 laboratories' measurements. A 4×4 k-mesh moved r²SCAN's formation energies of seven defects by up to 0.03 eV (about 1%) in a stack on Si that is 12 Å wide, and a Si vacancy's by 0.18 eV (about 5%) in one of 11 Å. The search for forms had one round unless the method says two, and it can miss a lower one, above all in a glass. After one round, a harder search put some charge over 0.1 eV lower in r²SCAN in 18 of 70 random defects, by 0.55 eV on average (19% of those formation energies) and up to 1.3. After two, a third round did so in 8 of 50 others, by 0.47 eV on average (23% of those formation energies) and up to 1.0. A state with fewer than two unpaired electrons had our DFT code's light search for lower electronic states, and its standard one lowered none of 180 such states. In 139 defects, VASP's r²SCAN levels on the same structures differed by 0.02 eV on average (0.8% of the first layer's HSE06 gap).", "notes": ["No vacancy was annealed. An ionic glass can close up around an ionised one, so charge +2 may reach lower forms, which would raise its levels. In two bulk cells of amorphous IGZO, anneals gained 0.5 to 0.9 eV, though much of that may have been the glass's own ageing.", "None of the other charges that were tried gave HSE06 a deep level in that range. This cell can't show a shallow level.", "The defect may have further levels in its own layer's wider gap, since a charge whose orbital lies in the bands of Ge can't be kept on it here.", "In the cell of twice the area, the stack rearranged far from the defect in charge +2, so that gives no check."], "conventions": "Edges, levels and orbitals count from each functional's own valence edge of Ge, where that layer comes nearest to the defect. A formation energy has the Fermi level there, and exchanges atoms with O₂ molecules. Atoms keep their numbers in the clean stack. The near atoms' places count from the defect's centre, with z across the layers. Each is at its periodic image nearest that, so a bond may cross the cell's edge. An IAO charge is an atom's charge in our DFT code's intrinsic atomic orbitals.", "the_site_in_the_clean_stack_in_HSE06": {"atoms": [{"atom": "O212", "bonds_angstrom": ["Hf 2.080", "Hf 2.164", "Hf 2.188"], "bond_angles_degrees": [101.4, 103.0, 107.1], "iao_charge": -0.83}], "distances_between_its_neighbours_angstrom": [3.3, 3.41, 3.41]}, "band_edges_eV": {"HSE06": {"Ge": {"valence": 0.0, "conduction": 0.67}, "amorphous HfO₂": {"valence": -1.77, "conduction": 3.78}}, "HISS": {"Ge": {"valence": 0.0, "conduction": 0.93}, "amorphous HfO₂": {"valence": -2.08, "conduction": 4.28}}, "TASK": {"Ge": {"valence": 0.0, "conduction": 0.73}, "amorphous HfO₂": {"valence": -1.34, "conduction": 3.98}}, "r²SCAN": {"Ge": {"valence": 0.0, "conduction": 0.26}, "amorphous HfO₂": {"valence": -1.24, "conduction": 3.21}}, "G₀W₀ from HSE06, in the bulk crystal, on HSE06's scale, with no like correction to the defect's levels": {"known_error": "G₀W₀'s edges aren't shown to be better than the hybrids'.", "Ge": {"valence": -0.51, "conduction": 0.27}}}, "lowest held charges as the Fermi level rises through the gap of Ge": {"HSE06": ["+2"], "HISS": ["+2"], "TASK": ["+2"], "r²SCAN": ["+2"]}, "charge_states": [{"charge": "+2", "formation_energy_eV": {"HSE06": 1.42, "HISS": 1.25, "r²SCAN": 2.22}, "in_HSE06": {"net_spin_moment_mu_B": 0, "atoms": [{"atom": "Hf112", "bonds_angstrom": {"O209": 1.992, "O157": 1.995, "O158": 1.996, "O176": 2.084, "O198": 2.326, "O215": 2.377}, "iao_charge": 1.54, "iao_charge_in_the_clean_stack": 1.56}, {"atom": "Hf142", "bonds_angstrom": {"O111": 1.982, "O184": 1.994, "O138": 2.095, "O109": 2.162, "O176": 2.199, "O101": 2.321}, "iao_charge": 1.59, "iao_charge_in_the_clean_stack": 1.58}, {"atom": "Hf127", "bonds_angstrom": {"O159": 2.015, "O157": 2.046, "O184": 2.079, "O154": 2.082, "O201": 2.128, "O114": 2.179}, "iao_charge": 1.56, "iao_charge_in_the_clean_stack": 1.58}, {"atom": "O110", "bonds_angstrom": {"Ge8": 1.742, "Hf199": 2.02}, "bond_angles_degrees": [168.2], "iao_charge": -0.8, "iao_charge_in_the_clean_stack": -0.82}, {"atom": "Hf153", "bonds_angstrom": {"O192": 1.967, "O178": 2.098, "O156": 2.161, "O158": 2.218, "O173": 2.233, "O204": 2.243, "O125": 2.282}, "iao_charge": 1.55, "iao_charge_in_the_clean_stack": 1.56}, {"atom": "O198", "bonds_angstrom": {"Hf189": 2.112, "Hf202": 2.157, "Hf112": 2.326, "Hf131": 2.395}, "bond_angles_degrees": [87.0, 92.4, 98.4, 100.1, 127.8, 132.4], "iao_charge": -0.81, "iao_charge_in_the_clean_stack": -0.77}, {"atom": "Hf160", "bonds_angstrom": {"O183": 1.984, "O208": 2.025, "O176": 2.082, "O156": 2.086, "O207": 2.264, "O111": 2.449}, "iao_charge": 1.58, "iao_charge_in_the_clean_stack": 1.55}, {"atom": "O184", "bonds_angstrom": {"Hf142": 1.994, "Hf127": 2.079, "Hf163": 2.175}, "bond_angles_degrees": [104.0, 108.0, 140.6], "iao_charge": -0.74, "iao_charge_in_the_clean_stack": -0.76}], "distances_across_the_defect_angstrom": {"Hf112–Hf127": 3.83, "Hf142–Hf127": 3.83, "Hf112–Hf142": 4.06}, "new_bonds_angstrom": {"O97–Hf122": 2.63, "O103–Hf199": 2.63, "Hf112–O198": 2.33, "Hf112–O215": 2.38, "Hf119–O148": 2.34, "Hf131–O198": 2.39}, "broken_bonds_angstrom": {"O110–Hf112": 3.26, "Hf153–O198": 3.04, "Hf160–O184": 2.98, "O176–Hf199": 3.32}, "largest_move_of_a_host_atom_angstrom": {"within 5 Å": 0.83, "beyond": 0.47}, "included_correction_for_periodic_images_eV": 0.08, "near_atoms_angstrom": {"O176": [-0.47, -1.93, -0.9], "O184": [-1.31, 0.25, -1.75], "Hf142": [-2.17, -0.71, -0.23], "O101": [-1.24, -0.83, 1.89], "O157": [1.36, -0.25, -2.11], "Hf127": [0.31, 1.5, -2.15], "Hf112": [1.6, -1.94, -1.07], "O154": [-0.17, 2.8, -0.6], "O209": [2.69, -1.52, 0.55], "O114": [2.18, 2.05, -1.19], "O109": [-2.96, 0.77, 1.14], "Ge8": [-0.08, -2.0, 2.77], "O110": [0.27, -3.25, 1.6], "Ge7": [-2.32, 0.47, 2.75], "O100": [1.74, 2.56, 2.16], "Hf185": [1.65, 3.43, 0.16], "O138": [-3.74, 0.3, -1.18], "O111": [-3.01, -2.4, -0.85], "Hf160": [-1.37, -2.59, -2.66], "O201": [-1.43, 2.43, -2.96], "O158": [1.24, -3.9, -1.11], "O208": [-0.32, -1.5, -4.01], "Hf163": [-2.97, 0.88, -3.0], "O215": [3.76, -1.29, -1.83], "O159": [1.45, 1.6, -3.8], "Hf131": [2.84, -0.26, -3.56], "O198": [2.23, -2.55, -3.23], "O207": [-2.74, -1.17, -3.78], "Hf199": [0.34, -4.87, 0.4], "O156": [-0.01, -3.96, -3.44], "O178": [1.3, 5.09, -0.79], "O192": [0.1, 4.47, -2.98], "O183": [-2.8, -3.94, -2.95], "Hf202": [0.96, -2.86, -4.94], "O204": [2.71, 4.17, -3.22], "Hf189": [4.23, -3.11, -2.82], "Hf153": [1.4, -5.43, -2.72], "O173": [3.49, -4.94, -2.07], "O125": [1.87, 5.64, -4.93]}}, "higher_forms_without_the_electronic_search": {"HSE06": [{"eV_higher": 0.07, "net_spin_moment_mu_B": 0, "new_bonds_angstrom": {"O103–Hf199": 2.54, "Hf112–O215": 2.42, "Hf119–O148": 2.18, "Hf131–O198": 2.31}, "broken_bonds_angstrom": {"O111–Hf160": 3.07, "Hf119–O192": 3.14, "Hf153–O198": 2.99, "Hf160–O184": 3.06, "Hf166–O204": 2.84, "O176–Hf199": 3.32}}], "r²SCAN": [{"eV_higher": 0.05, "net_spin_moment_mu_B": 0, "new_bonds_angstrom": {"O103–Hf199": 2.52, "Hf112–O215": 2.43, "Hf131–O198": 2.34}, "broken_bonds_angstrom": {"O111–Hf160": 3.07, "Hf119–O192": 3.11, "Hf153–O198": 2.97, "Hf160–O184": 3.05, "O176–Hf199": 3.31}}]}}], "to_add_to_HSE06's_formation_energies_eV": {"with O from amorphous HfO₂ that is in equilibrium with the element Hf": -5.2}, "charges_tried_and_not_held": {"HSE06": {"0": "the charge or a change of bonds went elsewhere in the stack"}, "r²SCAN": {"+1": "an electron lay in the stack's own empty states, wholly or in part"}}, "agreement_of_the_functionals": {"formation_energies_of_one_sign": "1 of 1"}, "run_times": ["r²SCAN relaxation in our DFT code (215 atoms): 202 s on 16 vCPUs (AMD EPYC).", "search of the defect's forms with the learned potential PET-MAD, 2 runs (214 atoms): 124 to 198 s each on 16 vCPUs (Intel Xeon).", "r²SCAN single point with a search for lower states in our DFT code (215 atoms): 225 s on 32 vCPUs (AMD EPYC).", "r²SCAN rough single points on the proposed forms in our DFT code, 2 runs (214 atoms): 138 to 218 s each on 16 vCPUs (AMD EPYC 9755).", "r²SCAN relaxation in our DFT code, 9 runs (214 to 215 atoms): 14 to 26 s each on one H100.", "relaxations with a learned potential, and not DFT, 4 runs (214 atoms): 8 to 13 s each on one shared H100.", "r²SCAN single point with a search for lower states in our DFT code, 3 runs (214 atoms): 18 to 20 s each on one H100.", "HSE06 relaxation in our DFT code (215 atoms): 27 s on one H200.", "HSE06 single point with a search for lower states in our DFT code (215 atoms): 64 s on one H200.", "HSE06 relaxation in our DFT code, 5 runs (214 to 430 atoms): 23 to 97 s each on one H100.", "HSE06 single point with a search for lower states in our DFT code (214 atoms): 67 s on one H100.", "HISS single point with a search for lower states in our DFT code (214 atoms): 86 s on one H100.", "HISS single point with a search for lower states in our DFT code (215 atoms): 97 s on one H200.", "TASK single point with a search for lower states in our DFT code (214 atoms): 19 s on one H100.", "TASK single point with a search for lower states in our DFT code (215 atoms): 187 s on 32 vCPUs (AMD EPYC)."]}